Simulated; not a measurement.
{"material": "amorphous Al₆₁Ca₁₇B₁₄Si₈ oxide", "nominal_atomic_percent": {"Al": 24.85, "B": 5.7, "Ca": 6.92, "O": 59.27, "Si": 3.26}, "how_its_cells_were_made": "The learned potential PET-MAD-S 1.6 cooled 6 melts of about 98 atoms (starting temperature 3500 to 4100 K) at 97 to 110 K/ps, with its pressure corrected to DFT's, to 45% of their starting temperature, and then to 300 K in a few ps. VASP, in r²SCAN+rVV10 without spin, then relaxed each glass's atoms and volume at 0 K. Springs kept the hot anions from pairing. So fast a quench leaves more disorder than a real glass has, and the composition may really crystallise or unmix.", "cell": "Number 4 of 6. One cell's values scatter about the glass's.", "atoms_in_the_cell": {"Al": 25, "B": 5, "Ca": 7, "O": 60, "Si": 4}, "structure": {"method": "A learned potential's quench, last relaxed in r²SCAN+rVV10 by our DFT code.", "cubic_cell_side_angstrom": 10.651, "positions_angstrom": {"Al": [[1.6, 2.3, 0.16], [2.91, 5.17, 0.06], [6.28, 8.89, 9.88], [0.87, 4.56, 2.16], [9.19, 3.92, 4.32], [9.29, 9.04, 3.76], [7.8, 6.28, 9.52], [1.55, 4.66, 4.75], [7.34, 7.8, 1.61], [3.4, 8.06, 6.86], [3.18, 8.74, 3.77], [10.26, 1.01, 5.47], [4.34, 7.84, 1.46], [9.57, 1.11, 10.45], [8.79, 3.96, 7.18], [1.15, 10.0, 7.31], [9.26, 5.74, 1.74], [8.31, 6.54, 4.72], [7.91, 1.3, 4.18], [5.89, 5.14, 0.67], [0.78, 7.5, 5.27], [4.84, 0.06, 8.42], [1.09, 7.92, 2.02], [5.35, 7.24, 4.36], [6.85, 0.35, 1.25]], "B": [[3.18, 5.73, 8.5], [4.03, 1.06, 0.34], [3.87, 3.12, 5.1], [2.46, 0.79, 5.25], [0.06, 2.75, 8.57]], "Ca": [[5.96, 5.39, 7.34], [4.83, 0.94, 3.49], [2.71, 8.5, 9.95], [0.16, 6.03, 7.95], [1.35, 0.27, 2.54], [8.36, 9.47, 7.82], [3.07, 2.53, 7.59]], "O": [[4.02, 7.98, 5.27], [9.59, 4.03, 1.25], [9.17, 2.41, 5.43], [4.81, 5.77, 3.63], [2.29, 0.47, 6.66], [3.81, 6.42, 7.51], [0.23, 3.98, 3.75], [8.38, 2.73, 3.15], [1.32, 2.49, 9.08], [7.17, 9.33, 0.76], [6.97, 3.97, 1.33], [8.6, 5.44, 3.33], [1.16, 1.24, 4.69], [2.76, 3.85, 5.62], [8.39, 6.69, 0.57], [4.75, 8.71, 10.64], [10.22, 10.58, 6.85], [9.37, 10.1, 9.98], [3.62, 1.71, 5.26], [4.27, 3.23, 3.66], [5.2, 0.87, 1.03], [6.97, 0.46, 2.95], [0.92, 5.87, 5.8], [2.39, 4.9, 3.12], [0.61, 8.26, 0.29], [2.68, 8.95, 1.95], [0.26, 1.43, 0.85], [3.09, 6.7, 0.89], [1.67, 4.02, 0.67], [9.95, 8.0, 8.61], [8.68, 5.31, 8.37], [6.71, 6.89, 5.4], [5.14, 1.5, 7.49], [7.15, 7.76, 8.89], [9.14, 0.03, 4.42], [8.13, 1.63, 0.76], [10.59, 9.16, 2.65], [6.3, 5.36, 9.67], [6.46, 10.31, 8.9], [3.65, 4.57, 9.09], [0.28, 6.22, 1.95], [1.15, 9.84, 9.04], [7.98, 7.99, 3.2], [2.93, 10.39, 4.28], [5.03, 3.54, 5.98], [2.93, 1.53, 1.05], [9.59, 2.18, 9.08], [1.61, 8.38, 6.61], [6.57, 1.45, 5.29], [3.85, 0.85, 9.66], [4.89, 8.44, 3.07], [3.98, 9.24, 7.97], [4.3, 4.5, 1.26], [7.18, 3.25, 7.28], [1.73, 7.67, 3.82], [5.91, 6.79, 1.38], [9.67, 7.81, 5.07], [8.76, 5.0, 5.7], [2.08, 6.23, 9.18], [10.56, 3.63, 7.53]], "Si": [[8.25, 3.1, 1.57], [6.06, 2.37, 6.51], [10.55, 8.99, 9.73], [4.0, 4.64, 2.9]]}}, "density": {"method": "The volume that VASP's r²SCAN+rVV10 gave after the learned potential's quench.", "known_error": "It was 4% from the measured density (root mean square) in 45 oxide glasses and dense films.", "g_per_cm3": 2.86}, "thermal_conductivity": {"method": "Calculated by the harmonic theory of Allen and Feldman, in r²SCAN+rVV10 without spin, by our plane-wave PAW DFT code. That relaxed the cell's atoms again at its volume, to 0.003 eV/Å, and found its force constants by perturbation theory, at 500 eV and Γ. They were interpolated to 4×4×4 wavevectors, with the long-ranged forces of the Born charges. A mode's diffusivity sums its couplings to the others by the heat flux, and we gave that sum's delta function a Gaussian's standard deviation of 1.5 meV, which is four spacings of the lower half of the modes. The modes have Bose–Einstein statistics, and the structure is frozen at every temperature. Anharmonicity, the long free paths of sound waves, any electrons' heat and a film's interfaces are left out.", "known_error": "It usually reads low, and it failed its check on films. For about 55 bulk oxide glasses at room temperature, it gave a median 0.8 of the measured value, and 0.65 to 1.1 for eight in ten. About a quarter of those were measured as diffusivities, which we multiplied by our own heat capacities. For 19 oxide and nitride films the median was 0.8 too, but that range was 0.5 to 1.6, and it predicted the changes between one laboratory's films no better than assuming none. In–Zn and In–Ga–Zn oxides read 0.45 to 0.75, and no oxide of Hf or Zr could be checked. Other temperatures are nearly unchecked, and the cold values can be much lower still, as Si₃N₄'s was at 100 K.", "at_300_k_w_per_m_k": 1.08, "along_x_y_and_z_at_300_k_w_per_m_k": [1.17, 1.02, 1.04], "by_temperature_w_per_m_k": {"100 K": 0.484, "150 K": 0.712, "200 K": 0.875, "250 K": 0.992, "300 K": 1.08, "400 K": 1.19, "500 K": 1.25, "600 K": 1.29}}, "dielectric_response": {"method": "Perturbation theory in r²SCAN+rVV10 by our DFT code, on a shifted 2×2×2 mesh, with the ions' part from the harmonic modes at Γ. One soft mode can dominate that part in a cell.", "known_error": "These weren't themselves checked against measurements. In 356 oxide cells both constants were a median 2% above those of a method in VASP, whose static constant erred by about 25% against measured oxides. That one was 1.6 to 1.8 times too high for five of nine films with much La or Zr, and only 0.4 to 0.6 of the four highest measured constants, those of Nb₂O₅, SrTa₂O₆, LaLuO₃ and a bismuth borate.", "electronic_dielectric_constant": 2.67, "static_dielectric_constant": 7.83, "mean_born_charges_e": {"Al": 2.68, "B": 2.15, "Ca": 2.36, "O": -1.78, "Si": 3.12}}, "run_times": ["r²SCAN+rVV10 relaxation, perturbation theory with a field and Allen–Feldman sums in our DFT code (101 atoms): 418 s on 16 vCPUs (AMD EPYC)."]}